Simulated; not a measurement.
{"formula": "Ag2ZnGaS4", "space_group": "I-4", "property": "optical response and colour of a metal", "method": {"name": "r²SCAN", "program": "dft", "known_error": "In our tests on 21 metals, its reflectance near 633 nm missed the measured one by 4 percentage points in the median, but by 19 to 28 in copper, TiN and AuAl₂, and in an earlier test by 38 in VN."}, "notes": ["The spectrum is that of independent particles, without local fields or spin–orbit coupling. The free electrons' damping isn't calculated, but taken as 0.1 eV. The transitions between bands are smeared by 0.1 eV, and their lifetimes, which would smooth peaks and dips, are left out.", "A reflectance is a flat surface's at normal incidence, and the colour is that of its mirror reflection in daylight. They and ε are means over polarisations. The film is free-standing and has that mean ε, and the sunlight is AM1.5G. The sphere is far smaller than the wavelength, and a value for a range is a mean over photon energy.", "r²SCAN puts the filled d bands of Ag too high, so any transitions from them begin too low, in a true metal by some tenths of an eV.", "The lowest plasmon is taken as the first energy at which ε₁ rises through zero with an ε₂ under 2, or under 5 if that zero is sharp. The strongest peak of energy loss can lie far higher."], "values": {"unscreened_plasma_energy_of_free_electrons_eV": 2.09, "least_unscreened_plasma_energy_over_polarisations_eV": 1.95, "polarisation_of_plasmon_and_onset": "none, as they are those of the mean ε", "lowest_plasmon_eV": 1.39, "interband_onset_eV": null, "width_of_clear_window_above_plasmon_eV": 0.0, "reflectance_percent": {"450 nm": 15, "550 nm": 12, "633 nm": 9, "650 nm": 9}, "permittivity_at_633_nm": {"ε1": 3.3, "ε2": 0.88}, "interband_ε2": {"0.5 eV": 14, "0.75 eV": 4.9, "1 eV": 4.4, "1.25 eV": 3.7, "1.5 eV": 1.4, "2 eV": 0.81, "3 eV": 0.61, "5 eV": 4.7}, "colour_CIELAB": {"L*": 41, "a*": 0, "b*": -9, "C*": 9}, "sunlight_absorbed_by_an_opaque_piece_percent": 77, "daylight_through_a_10_nm_film_percent": 89, "width_of_hyperbolic_range_eV": 0.0, "absorption_of_a_small_sphere_in_water_um2_per_um3": {"400 to 700 nm": 2.9, "700 to 1350 nm": 15}, "mean_interband_ε2_from_800_to_2500_nm": 4.8}, "structure": {"cell": {"a": 5.707, "c": 10.451}, "sites": [["Ag", "2a", 0, 0, 0], ["Ag", "2c", 0, 0.5, 0.25], ["Zn", "2b", 0, 0, 0.5], ["Ga", "2d", 0, 0.5, 0.75], ["S", "8g", 0.2189, 0.2541, 0.6263]], "relaxed_in": "r²SCAN", "starting_structure": "a calculated one from the Alexandria database"}, "ground_state": {"method": "r²SCAN", "program": "dft", "energy_above_hull_meV_per_atom": 68, "magnetic_order": "none"}, "notes_on_the_results": {"notes": ["The free electrons' plasma energy is 2.09 eV (2.2 across c and 2.0 along c). With the transitions between bands, the lowest plasmon lies at 1.39 eV, where the mean ε₁ rises through zero and ε₂, with the free electrons' part, is 1.9. By axis, the lowest plasmons are: none under 8 eV (a zero at 0.98 eV is too damped) across c and 1.37 eV along c.", "The mean ε₂ of the transitions between bands is already over 1 at 0.3 eV, the lowest energy that is looked at, so no onset is given. But it falls under 1 higher up. Counting only energies below 5 eV, it stays there longest from 1.67 eV, and that stretch ends at 3.38 eV. It is over 1 at the plasmon, so no clear window, in which it would stay under 1, opens there.", "Between 0.5 and 5 eV, a small sphere of it in water absorbs with its most prominent peak at 1.28 eV, where its cross-section for each volume is 30 μm² per μm³ and ε is −1.5 + 2.0i. The sphere's plasmon needs ε₁ near −3.5 and a small ε₂.", "From 0.99 eV to 1.14 eV, ε₁ is negative for one polarisation and positive for another. But to count as hyperbolic it has to be larger in size than ε₂ in both, and no such range is 0.05 eV wide. Within that stretch it comes nearest at 1.05 eV, where ε is 0.89 + 5.4i across c and −2.4 + 4.5i along c."]}, "run_times": {"this_property": ["r²SCAN single point with independent-particle optics (8 atoms, 432 k-points, 93 bands, k·p interpolation between the k-points): 85 s on 4 vCPUs (AMD EPYC)."]}}